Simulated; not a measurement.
{"formula": "RhIrCuSn", "space_group": "F-43m", "property": "orbital make-up of the electronic states", "method": {"name": "r²SCAN, with Löwdin's projections of the states", "program": "our DFT code", "known_error": "In our tests on 61 crystals, our DFT code and VASP agreed within 0.05 eV on a centre and 1 point on a share nine times in ten, but another choice of orbitals often changes a share by 10 to 60% of itself, and typically moves a centre by 0.1 eV, or by 0.3 for an early metal's d and 0.7 for a metal's p."}, "notes": ["Our DFT code projects the states on free atoms' orbitals, made orthogonal by Löwdin's method, and our own script averages over energy, so counts and shares are approximate.", "A shell's centre is the mean energy of the middle 80% of its filled states, over all its element's atoms, and its marks are the means around their 10% and 90% points. Its count includes its share of the bonds, so a formally empty shell has one too.", "Energies are from the Fermi level, and states are counted down to −12 eV, or −17 for Sn 5s and Sn 5p. A shell may have gaps between its marks, so its centre is a mean and needn't be a level. Weight in a distant band can pull a mark far out, and the centre too.", "Densities of states are of both spins, and are converged to about 5%, except beside narrow peaks and in dips. Those at the Fermi level are averaged over about 0.1 eV, so beside a steep edge they take in its tail.", "The rest of the states lies in shells that aren't named, such as most elements' outer s, or in no orbital, as between the atoms. Most metals' empty p shells aren't projected on, so their neighbours' counts and shares take in part of that weight.", "These states are calculated without spin–orbit coupling, which would split Ir 5d and Sn 5p."], "structure": {"cell": {"a": 6.175}, "sites": [["Rh", "4a", 0, 0, 0], ["Ir", "4b", 0.5, 0.5, 0.5], ["Cu", "4c", 0.25, 0.25, 0.25], ["Sn", "4d", 0.75, 0.75, 0.75]], "relaxed_in": "r²SCAN", "starting_structure": "a calculated one from the Alexandria database"}, "values": {"filled_shells": {"Rh 4d": {"electrons_per_atom": 8.5, "centre_eV": -2.5, "lower_mark_eV": -4.9, "upper_mark_eV": -0.7}, "Ir 5d": {"electrons_per_atom": 8.3, "centre_eV": -2.75, "lower_mark_eV": -5.1, "upper_mark_eV": -0.7}, "Cu 3d": {"electrons_per_atom": 9.7, "centre_eV": -2.4, "lower_mark_eV": -4.0, "upper_mark_eV": -1.0}, "Sn 5s": {"electrons_per_atom": 1.3, "centre_eV": -8.79, "lower_mark_eV": -10.2, "upper_mark_eV": -3.9}, "Sn 5p": {"electrons_per_atom": 2.7, "centre_eV": -4.6, "lower_mark_eV": -6.6, "upper_mark_eV": -1.8}}, "states_at_the_fermi_level_per_eV_per_atom": 0.35, "mean_states_per_eV_per_atom_in_ranges_from_the_fermi_level": {"−1.5 to 0 eV": 1.04, "−0.3 to 0 eV": 0.43, "0 to 0.3 eV": 0.3, "0 to 1.5 eV": 0.38}, "shares_at_the_fermi_level_percent": {"Ir 5d": 36, "Rh 4d": 36, "Cu 3d": 12, "Sn 5p": 7, "Sn 5s": 1, "the rest": 8}, "states_at_the_fermi_level_per_eV_per_atom_of_its_element": {"Rh 4d": 0.51, "Ir 5d": 0.51, "Cu 3d": 0.16, "Sn 5s": 0.015, "Sn 5p": 0.1}}, "ground_state": {"method": "r²SCAN", "program": "our DFT code", "energy_above_hull_meV_per_atom": 42, "magnetic_order": "none"}, "notes_on_the_results": {"notes": ["Within 1.5 eV of the Fermi level the density of states, per eV and atom and averaged over about 0.1 eV, is highest (1.75) at the lower end of that range. Within 1.5 eV of the Fermi level it is lowest (0.18) at +0.40 eV."]}, "run_times": {"this_property": ["Our DFT code, r²SCAN single point with density of states (4 atoms, 10×10×10 k-mesh, 18×18×18 k-mesh for the density of states): 20 s on 4 vCPUs (AMD EPYC)."]}}